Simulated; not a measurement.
{"formula": "ZrPd6Pt", "space_group": "P4/mmm", "property": "orbital make-up of the electronic states", "method": {"name": "r²SCAN, with Löwdin's projections of the states", "program": "our DFT code", "known_error": "In our tests on 61 crystals, our DFT code and VASP agreed within 0.05 eV on a centre and 1 point on a share nine times in ten, but another choice of orbitals often changes a share by 10 to 60% of itself, and typically moves a centre by 0.1 eV, or by 0.3 for an early metal's d and 0.7 for a metal's p."}, "notes": ["Our DFT code projects the states on free atoms' orbitals, made orthogonal by Löwdin's method, and our own script averages over energy, so counts and shares are approximate.", "A shell's centre is the mean energy of the middle 80% of its filled states, over all its element's atoms, and its marks are the means around their 10% and 90% points. Its count includes its share of the bonds, so a formally empty shell has one too.", "Energies are from the Fermi level, and states are counted down to −12 eV, or −17 for Zr 4d. A shell may have gaps between its marks, so its centre is a mean and needn't be a level. Weight in a distant band can pull a mark far out, and the centre too.", "Densities of states are of both spins, and are converged to about 5%, except beside narrow peaks and in dips. Those at the Fermi level are averaged over about 0.1 eV, so beside a steep edge they take in its tail.", "The rest of the states lies in shells that aren't named, such as most elements' outer s, or in no orbital, as between the atoms. Most metals' empty p shells aren't projected on, so their neighbours' counts and shares take in part of that weight.", "These states are calculated without spin–orbit coupling, which would split Pt 5d."], "structure": {"cell": {"a": 5.57, "c": 4.003}, "sites": [["Zr", "1a", 0, 0, 0], ["Pd", "2f", 0, 0.5, 0], ["Pd", "4k", 0.2504, 0.2504, 0.5], ["Pt", "1c", 0.5, 0.5, 0]], "relaxed_in": "r²SCAN", "starting_structure": "a calculated one from the Alexandria database"}, "values": {"filled_shells": {"Zr 4d": {"electrons_per_atom": 2.7, "centre_eV": -3.11, "lower_mark_eV": -5.0, "upper_mark_eV": -0.8}, "Pd 4d": {"electrons_per_atom": 9.3, "centre_eV": -2.77, "lower_mark_eV": -4.7, "upper_mark_eV": -0.7}, "Pt 5d": {"electrons_per_atom": 9.1, "centre_eV": -2.51, "lower_mark_eV": -4.8, "upper_mark_eV": -0.4}}, "states_at_the_fermi_level_per_eV_per_atom": 0.79, "mean_states_per_eV_per_atom_in_ranges_from_the_fermi_level": {"−1.5 to 0 eV": 1.39, "−0.3 to 0 eV": 1.16, "0 to 0.3 eV": 0.48, "0 to 1.5 eV": 0.32}, "shares_at_the_fermi_level_percent": {"Pd 4d": 59, "Pt 5d": 21, "Zr 4d": 7, "the rest": 13}, "states_at_the_fermi_level_per_eV_per_atom_of_its_element": {"Zr 4d": 0.44, "Pd 4d": 0.62, "Pt 5d": 1.31}}, "ground_state": {"method": "r²SCAN", "program": "our DFT code", "energy_above_hull_meV_per_atom": 61, "magnetic_order": "none"}, "notes_on_the_results": {"notes": ["Within 1.5 eV of the Fermi level the density of states, per eV and atom and averaged over about 0.1 eV, is highest (1.81) at −0.45 eV. Within 1.5 eV of the Fermi level it is lowest (0.24) at +1.25 eV."]}, "run_times": {"this_property": ["Our DFT code, r²SCAN single point with density of states (8 atoms, 441 k-points, 2,304-point k-mesh for the density of states): 10 s on 16 vCPUs (AMD EPYC)."]}}